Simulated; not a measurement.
{"formula": "Ag2Ga", "space_group": "Cmc2_1", "property": "Bader charges", "method": {"name": "r²SCAN, with Bader's analysis of the density", "program": "our DFT code", "known_error": "In our tests on over 100 crystals, our DFT code's and VASP's mean charges of an element differed by 0.01 e in the median, and by about 0.3 e at most, in perchlorates, where our DFT code's match a calculation with all the electrons."}, "notes": ["Sites are numbered by element in the order of the structure's list, and are given only where an element's atoms differ by 0.05 e or more.", "A Bader charge is not an oxidation state: in a salt it's usually smaller, and in an alloy it also counts how the atoms share the space.", "Our own script averages the atoms' charges, and gives any maximum of the density on a bond between two like atoms of a non-metal or metalloid to those atoms.", "Electrons between the atoms, as in an electride, count as an atom's unless the density has a maximum there."], "caution": "The crystal's structure or ground state is in some doubt; see the notes after the results.", "structure": {"cell": {"a": 3.005, "b": 18.25, "c": 7.41}, "sites": [["Ag", "4a", 0, 0.0389, 0], ["Ag", "4a", 0, 0.1794, 0.4244], ["Ag", "4a", 0, 0.3275, 0.5806], ["Ag", "4a", 0, 0.4162, 0.1775], ["Ga", "4a", 0, 0.2048, 0.7853], ["Ga", "4a", 0, 0.4402, 0.81]], "relaxed_in": "r²SCAN", "starting_structure": "a calculated one from the Alexandria database"}, "values": {"mean_charges_e": {"Ag": -0.12, "Ga": 0.25}, "charges_of_unlike_sites_e": {"Ag1": -0.11, "Ag2": -0.13, "Ag3": -0.16, "Ag4": -0.09}, "mean_basin_volumes_Å3": {"Ag": 17.8, "Ga": 15.2}}, "ground_state": {"method": "r²SCAN", "program": "our DFT code", "energy_above_hull_meV_per_atom": 7, "magnetic_order": "none"}, "notes_on_the_results": {"notes": ["The remaining notes are on the crystal's structure and ground state.", "Another structure of this formula, one from the Materials Project in space group P-62m, lies 6 meV per atom below the crystal."]}, "run_times": {"this_property": ["Our DFT code, r²SCAN single point with Bader charges (12 atoms, 648 k-points): 30 s on 16 vCPUs (Intel Xeon)."]}}